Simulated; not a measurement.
{"formula": "Bi2Mo3O12", "space_group": "C2/c", "property": "refractive index and optical absorption", "method": {"name": "r²SCAN by independent particles, moved to HSE06's gap, without excitons, local fields, phonons or spin–orbit coupling", "program": "dft", "known_error": "In our tests on 54 crystals with direct gaps over 1.2 eV, it missed the refractive index measured below the gap by 3% on average, while Abbe numbers were about a quarter too high, and absorption near the edge was often only half the measured."}, "notes": ["If p, d or f levels of Bi form a band edge, spin–orbit coupling mixes them, which can shrink the spread between polarisations.", "The onsets share the error of HSE06's gap. In our tests on 25 oxides of early transition metals to which it gave 2 to 4 eV, HSE06 missed the measured gap, mostly an edge of absorption, by 0.4 eV on average, and was usually too wide.", "The remaining notes are on the crystal's structure and ground state.", "With spin–orbit coupling a gap in r²SCAN is usually too narrow, so it needn't be nearer the real one than the gap without."], "caution": "Some of these results are doubtful; see the notes after them.", "structure": {"cell": {"a": 7.685, "b": 11.733, "c": 11.493, "beta": 108.81}, "sites": [["Bi", "8f", 0.1665, 0.1153, 0.093], ["Mo", "4e", 0, 0.8757, 0.25], ["Mo", "8f", 0.1449, 0.393, 0.5524], ["O", "8f", 0.0579, 0.4614, 0.9211], ["O", "8f", 0.0573, 0.2902, 0.4428], ["O", "8f", 0.1166, 0.2038, 0.8848], ["O", "8f", 0.1375, 0.0455, 0.4619], ["O", "8f", 0.1709, 0.0386, 0.7218], ["O", "8f", 0.2305, 0.3208, 0.6929]], "relaxed_in": "r²SCAN", "starting_structure": "a guess, made by putting other elements into another crystal's structure, and relaxing or resizing it with learned potentials"}, "values": {"refractive_index_at_long_wavelengths": 2.28, "electronic_permittivity": 5.21, "refractive_index_at_589_nm": 2.38, "refractive_index_at_589_nm_by_polarisation": {"along b": 2.29, "at 27° from a": 2.39, "at 46° from c": 2.45}, "birefringence_at_long_wavelengths": 0.13, "birefringence_at_589_nm": 0.156, "abbe_number": 18, "onset_of_direct_absorption_at_1_per_μm_eV": 3.78, "onset_above_band_gap_eV": 0.04, "onset_of_direct_absorption_at_10_per_μm_eV": 3.97, "direct_absorption_at_589_nm_per_μm": 0, "efficiency_of_an_ideal_solar_cell_0.5_μm_thick_by_direct_absorption_percent": 0.3}, "ground_state": {"method": "r²SCAN", "program": "dft", "energy_above_hull_meV_per_atom": 0, "magnetic_order": "none"}, "notes_on_the_results": {"notes": ["Every transition is moved up by 0.79 eV, which makes the least direct gap 3.78 eV, as in HSE06. The band gap in HSE06 is 3.74 eV, and without phonons nothing is absorbed between the two.", "The transition across r²SCAN's least direct gap, at Γ, is allowed: its Kane energy 2|p|²/m is 1.25 eV, as a mean over polarisations. That is summed over the 2 transitions within about 0.03 eV of the lowest.", "Some polarisation reaches 1 per μm at 3.78 eV, and at 4.01 eV all of them do, a spread of 0.23 eV. The first polarisation lies at 28° from a and the last along b, 90° apart.", "Up to 11 eV, the mean ε₂, smoothed, has peaks of 6.7 at 5.9 eV and 6.7 at 8.6 eV.", "Spin–orbit coupling, which is left out, narrows the least direct gap by 0.33 eV, and may move the onsets by as much.", "The remaining notes are on the crystal's structure and ground state.", "The ground state's band edges weren't searched for again with spin–orbit coupling, so its gap with that may be too wide.", "Without spin–orbit coupling, a wide gap in r²SCAN of an oxide of Bi is typically within about 10% of the measured edge of absorption."]}, "run_times": {"this_property": ["HSE06 single point with band energies (34 atoms, 18 k-points, bands at 5 k-points): 73 s on 16 vCPUs (AMD EPYC).", "r²SCAN single point with independent-particle optics, 2 runs (34 atoms, 45 k-points): 21 s (1 k-point for the optics, 84 empty bands) and 6.3 min (134 empty bands) on 16 vCPUs (AMD EPYC).", "Together these used 2.1 vCPU-hours."]}}